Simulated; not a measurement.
{"material": "amorphous SiO₂/largely crystalline HfO₂ with an oxide layer of 75% Ta and 25% B", "family": "dipole layers between amorphous silica and largely crystalline hafnia", "design": {"dopant": "Ta", "codopant": "B", "share": 25}, "added_cations_1e14_per_cm2": {"B": 1.81, "Ta": 5.44}, "method": "Learned potentials made this structure. NEP89 quenched the two films, and PET-MAD relaxed them, and then, with every mass set to 25 u, melted the middle of the stack at 5000 K, held it at 3200 K for 4.5 ps, cooled it to 1400 K in 9 ps and then to 100 K, and relaxed it. r²SCAN at 500 eV (PAW, Γ point, dipole correction) then relaxed it for up to 12 steps, towards 0.12 eV/Å. Atoms tagged 0 stayed where the potentials put them, and those tagged 2 moved as one body. The undoped stacks' and crystalline oxides' values were calculated beforehand in the DFT code, with the same PAW files. A threshold shift is the vacuum step of a blank, which is the same stack with a layer of HfO₂, less this stack's.", "check_against_measurements": "This method missed its check: for six elements, differences between mean shifts were 0.32 V off, where 0.25 was allowed and predicting no change gives 0.44. That supports a large change's direction, and not its size. The other quantities are unchecked.", "limits": "There is no silicon channel, gate metal or fixed charge, and the layer was put at the interface by hand. The potentials have no explicit long-range electrostatics. PET-MAD's energies favour large dipoles more than r²SCAN's do, so it probably exaggerates differences between layers. The slab's free faces can set its gap. The melt's height is fixed by an assumed volume for each oxide, which the added thickness mostly repeats.", "note": "This is one small glass. Its step scatters from glass to glass by 0.6 to 1.2 V, depending on the layer, so only the mean of many is a prediction. A state's shares are as the DFT code divides it among the atoms, and another division would give other shares.", "zero_of_the_shifts": "The blank only adds HfO₂ to HfO₂, which should shift nothing, yet its vacuum step lies 0.26 ± 0.05 V from that of the stack with no layer, for an unknown cause. So the zero of these shifts is unsure by about that much, and those from the blank were mostly more negative than the measured ones. This layer's mean shift is negative from the blank and positive from the stack with no layer, so the calculation doesn't show which way it moves a threshold.", "threshold_shift_of_all_cells_V": {"mean": -0.189, "standard_error": 0.071, "cells": 127, "mean_from_the_stack_with_no_layer": 0.075}, "r2SCAN": {"vacuum_step_hafnia_less_silica_eV": -1.297, "slab_gap_eV": 4.1, "highest_filled_state_shares": {"O": 0.96, "Si": 0.01, "Hf": 0.02, "Ta": 0.01, "B": 0.0}, "lowest_empty_state_shares": {"O": 0.35, "Si": 0.01, "Hf": 0.09, "Ta": 0.54, "B": 0.0}, "threshold_shift_V": -0.322, "largest_force_left_eV_per_angstrom": 0.076, "dopants": {"B": {"effective_coordination_number": 2.98, "oxygen_bond_angstrom": 1.381, "share_of_its_oxygens_on_Si": 0.17, "share_of_its_oxygens_on_Hf": 0.5}, "Ta": {"effective_coordination_number": 5.24, "oxygen_bond_angstrom": 1.948, "share_of_its_oxygens_on_Si": 0.36, "share_of_its_oxygens_on_Hf": 0.4}}, "Si_O_Si_bridges": 41, "oxygens_on_one_Si": 14, "O_O_bonds": 0}, "structure_from_the_learned_potentials": {"cell_angstrom": [10.5, 10.5, 30.0], "elements": "O O O O O O Si Si O Si Si O Si Si O O O Si O O O O O Si O Si O O O O O O Si O O Si Si Si O Si O O O O Si O O O Si O O Si Si Si O Si O O O Si O Si O O O Si O O O Si O O O Hf O Hf O O Hf O O O O O Hf Hf O O O O O O Hf O Hf O O O O Hf O O O O O O Hf Hf Hf Hf O O Hf O O O Hf Hf O O O Hf O O O Hf Hf Hf O Hf O O O Hf Hf O O Hf O O O O O Hf O Ta O O O O O O Ta Ta O O O O O O O Ta O O B Ta O Ta B O", "tags": "01001011010111000000111110000110010111011001010100001110001000111111111121122112221212221211211211112221111212112222212221212222212112111211211111111111111111111111111111", "positions_angstrom": [[6.141, 8.973, 7.627], [1.048, 5.348, 18.77], [9.391, 1.949, 9.387], [10.166, 5.298, 6.581], [0.942, 7.791, 10.208], [6.963, 2.756, 8.739], [8.38, 3.216, 9.528], [10.445, 0.4, 15.642], [1.742, 6.793, 5.809], [4.196, 8.668, 10.803], [8.683, 5.002, 7.187], [8.919, 0.33, 11.472], [8.245, 4.039, 12.641], [3.05, 0.559, 16.183], [5.403, 3.307, 6.781], [3.148, 7.397, 7.985], [1.824, 9.548, 8.31], [3.17, 6.574, 6.581], [3.683, 3.306, 8.759], [4.172, 9.455, 9.376], [5.347, 9.292, 11.703], [6.694, 3.56, 12.84], [0.584, 9.619, 12.157], [3.9, 3.212, 10.393], [4.427, 7.121, 10.456], [0.199, 6.823, 6.331], [8.494, 9.266, 6.903], [4.538, 7.1, 5.852], [6.724, 8.22, 5.331], [4.987, 2.106, 10.991], [0.685, 4.422, 12.356], [7.877, 6.436, 6.965], [0.592, 8.653, 8.897], [2.484, 2.921, 11.093], [10.077, 9.801, 9.38], [9.037, 0.414, 9.855], [1.315, 8.28, 11.71], [6.512, 9.347, 12.809], [7.638, 0.006, 9.141], [7.242, 6.656, 12.149], [3.155, 0.262, 17.744], [3.407, 5.007, 6.832], [8.854, 4.558, 8.76], [0.876, 7.093, 12.696], [5.357, 8.448, 6.27], [8.405, 5.669, 12.652], [4.016, 9.436, 6.612], [4.38, 3.422, 13.624], [8.147, 7.855, 6.121], [7.968, 3.675, 6.501], [6.979, 1.038, 6.794], [7.304, 10.127, 7.614], [1.402, 2.963, 12.307], [5.303, 5.828, 10.188], [2.872, 8.688, 11.708], [4.506, 4.257, 7.748], [0.11, 7.644, 7.733], [5.345, 5.358, 8.661], [7.612, 8.231, 12.281], [3.329, 9.028, 8.06], [9.567, 7.525, 5.353], [6.842, 2.643, 7.129], [8.454, 3.511, 11.115], [9.86, 0.281, 14.1], [0.364, 1.775, 12.104], [10.173, 0.376, 12.524], [4.551, 4.604, 10.947], [1.119, 10.233, 19.156], [6.818, 6.168, 10.655], [1.251, 5.647, 13.282], [3.896, 9.882, 15.462], [0.733, 5.519, 14.797], [10.192, 3.7, 24.667], [3.024, 9.206, 18.969], [6.936, 8.05, 20.773], [10.19, 10.39, 23.141], [4.941, 9.272, 22.854], [6.573, 5.49, 21.058], [5.073, 7.288, 20.706], [4.94, 6.55, 22.655], [4.941, 4.02, 22.845], [6.689, 3.7, 24.664], [5.136, 4.642, 15.658], [8.44, 9.275, 22.848], [5.078, 1.312, 20.324], [6.69, 5.138, 23.135], [10.193, 6.506, 24.606], [10.188, 1.256, 24.618], [6.995, 2.638, 20.313], [1.44, 9.27, 22.85], [8.252, 5.158, 19.211], [3.03, 5.095, 20.912], [1.44, 7.798, 24.238], [4.777, 4.185, 17.947], [6.327, 4.296, 19.393], [8.441, 4.025, 22.852], [7.199, 3.509, 17.507], [1.578, 7.833, 18.697], [8.367, 7.871, 18.702], [8.49, 1.229, 20.528], [4.948, 1.299, 22.657], [8.44, 6.552, 22.652], [3.188, 8.946, 24.669], [6.704, 0.168, 20.896], [3.105, 7.821, 20.706], [3.236, 0.402, 20.768], [6.997, 9.288, 19.023], [1.44, 2.551, 24.243], [8.475, 6.748, 20.505], [4.94, 7.799, 24.241], [3.96, 7.991, 17.45], [8.611, 10.458, 18.994], [10.193, 5.136, 23.135], [3.191, 6.503, 24.61], [1.445, 6.547, 22.652], [10.189, 8.947, 24.665], [3.19, 10.384, 23.14], [10.236, 8.797, 18.381], [6.69, 6.506, 24.609], [6.691, 8.948, 24.667], [8.442, 1.305, 22.657], [1.296, 1.197, 20.466], [1.442, 4.018, 22.848], [2.692, 5.62, 16.791], [3.192, 3.697, 24.665], [3.192, 5.136, 23.135], [8.44, 7.802, 24.237], [4.942, 2.552, 24.239], [3.193, 1.255, 24.61], [8.48, 3.114, 15.9], [1.437, 1.298, 22.66], [4.997, 9.2, 19.634], [10.368, 7.158, 17.0], [6.691, 10.39, 23.142], [9.997, 4.214, 19.189], [10.15, 0.221, 21.172], [5.199, 6.233, 19.036], [8.441, 2.552, 24.244], [5.429, 1.591, 18.321], [6.131, 6.951, 16.572], [6.695, 1.258, 24.617], [10.053, 2.356, 19.806], [4.488, 3.286, 20.349], [1.428, 6.648, 20.391], [2.873, 5.533, 13.191], [5.283, 8.654, 15.976], [10.199, 5.254, 20.982], [5.896, 6.318, 13.028], [2.139, 3.017, 20.061], [8.956, 3.501, 13.979], [6.178, 8.897, 14.302], [3.808, 2.018, 15.944], [0.798, 5.666, 16.709], [4.558, 5.486, 14.025], [4.02, 1.217, 13.452], [9.61, 1.642, 16.267], [4.168, 6.947, 15.082], [10.229, 7.778, 20.442], [6.766, 0.473, 12.874], [6.343, 9.61, 17.143], [2.112, 2.716, 13.756], [4.548, 6.057, 17.145], [10.184, 9.661, 16.599], [1.548, 0.689, 15.593], [3.19, 3.802, 20.402], [5.648, 1.984, 12.758], [9.968, 4.244, 17.047], [5.432, 2.725, 16.782], [3.433, 2.419, 13.815], [6.636, 2.256, 15.364]]}, "structure_after_r2SCAN": {"cell_angstrom": [10.5, 10.5, 30.0], "elements": "O O O O O O Si Si O Si Si O Si Si O O O Si O O O O O Si O Si O O O O O O Si O O Si Si Si O Si O O O O Si O O O Si O O Si Si Si O Si O O O Si O Si O O O Si O O O Si O O O Hf O Hf O O Hf O O O O O Hf Hf O O O O O O Hf O Hf O O O O Hf O O O O O O Hf Hf Hf Hf O O Hf O O O Hf Hf O O O Hf O O O Hf Hf Hf O Hf O O O Hf Hf O O Hf O O O O O Hf O Ta O O O O O O Ta Ta O O O O O O O Ta O O B Ta O Ta B O", "tags": "01001011010111000000111110000110010111011001010100001110001000111111111121122112221212221211211211112221111212112222212221212222212112111211211111111111111111111111111111", "positions_angstrom": [[6.141, 8.973, 7.627], [0.632, 5.278, 18.672], [9.391, 1.949, 9.387], [10.166, 5.298, 6.581], [0.945, 7.801, 10.209], [6.963, 2.756, 8.739], [8.368, 3.212, 9.522], [10.112, 0.36, 15.602], [1.742, 6.793, 5.809], [4.152, 8.667, 10.799], [8.683, 5.002, 7.187], [8.845, 0.297, 11.44], [8.096, 4.05, 12.613], [2.683, 0.596, 16.195], [5.403, 3.307, 6.781], [3.148, 7.397, 7.985], [1.824, 9.548, 8.31], [3.17, 6.574, 6.581], [3.683, 3.306, 8.759], [4.172, 9.455, 9.376], [5.338, 9.288, 11.648], [6.52, 3.676, 12.801], [0.543, 9.63, 12.169], [3.866, 3.21, 10.413], [4.331, 7.116, 10.438], [0.199, 6.823, 6.331], [8.494, 9.266, 6.903], [4.538, 7.1, 5.852], [6.724, 8.22, 5.331], [4.917, 2.131, 11.089], [0.527, 4.402, 12.284], [7.877, 6.436, 6.965], [0.592, 8.653, 8.897], [2.407, 2.956, 11.058], [10.077, 9.801, 9.38], [9.031, 0.413, 9.84], [1.278, 8.295, 11.718], [6.4, 9.373, 12.844], [7.638, 0.006, 9.141], [7.137, 6.685, 12.214], [2.788, 0.314, 17.763], [3.407, 5.007, 6.832], [8.854, 4.558, 8.76], [0.766, 7.108, 12.672], [5.357, 8.448, 6.27], [8.3, 5.672, 12.681], [4.016, 9.436, 6.612], [4.21, 3.44, 13.622], [8.147, 7.855, 6.121], [7.968, 3.675, 6.501], [6.979, 1.038, 6.794], [7.304, 10.127, 7.614], [1.295, 2.963, 12.242], [5.249, 5.846, 10.188], [2.84, 8.7, 11.733], [4.506, 4.257, 7.748], [0.11, 7.644, 7.733], [5.345, 5.358, 8.661], [7.533, 8.243, 12.443], [3.329, 9.028, 8.06], [9.567, 7.525, 5.353], [6.842, 2.643, 7.129], [8.348, 3.505, 11.106], [9.658, 0.266, 14.032], [0.276, 1.756, 12.042], [10.086, 0.366, 12.489], [4.486, 4.631, 10.946], [0.68, 10.16, 19.044], [6.739, 6.244, 10.695], [1.071, 5.631, 13.218], [3.454, 9.887, 15.447], [0.479, 5.487, 14.709], [9.741, 3.662, 24.559], [2.584, 9.14, 18.853], [6.497, 8.011, 20.67], [9.739, 10.353, 23.034], [4.49, 9.235, 22.746], [6.144, 5.451, 20.955], [4.623, 7.281, 20.625], [4.489, 6.513, 22.547], [4.49, 3.983, 22.737], [6.238, 3.664, 24.556], [4.87, 4.685, 15.63], [7.989, 9.238, 22.741], [4.61, 1.238, 20.211], [6.24, 5.102, 23.027], [9.742, 6.469, 24.499], [9.737, 1.22, 24.51], [6.56, 2.605, 20.252], [0.989, 9.233, 22.742], [7.821, 5.105, 19.095], [2.577, 5.036, 20.81], [0.989, 7.761, 24.131], [4.424, 4.146, 17.853], [5.919, 4.236, 19.336], [7.99, 3.988, 22.745], [6.875, 3.396, 17.395], [1.135, 7.759, 18.578], [7.916, 7.819, 18.595], [8.05, 1.182, 20.422], [4.497, 1.262, 22.55], [7.99, 6.515, 22.544], [2.737, 8.909, 24.561], [6.264, 0.128, 20.778], [2.651, 7.791, 20.592], [2.777, 0.352, 20.702], [6.56, 9.246, 18.92], [0.99, 2.514, 24.135], [8.026, 6.702, 20.392], [4.489, 7.762, 24.134], [3.525, 7.995, 17.359], [8.182, 10.396, 18.896], [9.742, 5.1, 23.028], [2.74, 6.466, 24.503], [0.994, 6.51, 22.545], [9.738, 8.91, 24.558], [2.74, 10.347, 23.033], [9.796, 8.725, 18.274], [6.239, 6.47, 24.502], [6.24, 8.911, 24.559], [7.991, 1.268, 22.55], [0.85, 1.135, 20.349], [0.992, 3.981, 22.741], [2.325, 5.624, 16.743], [2.741, 3.66, 24.558], [2.741, 5.099, 23.028], [7.989, 7.765, 24.129], [4.491, 2.516, 24.132], [2.742, 1.218, 24.502], [8.158, 3.044, 15.799], [0.986, 1.261, 22.552], [4.55, 9.186, 19.557], [9.902, 7.058, 16.899], [6.24, 10.353, 23.034], [9.574, 4.158, 19.081], [9.705, 0.178, 21.059], [4.72, 6.188, 18.986], [7.99, 2.515, 24.136], [5.069, 1.589, 18.227], [5.748, 7.024, 16.616], [6.244, 1.22, 24.51], [9.605, 2.298, 19.678], [4.021, 3.219, 20.236], [0.99, 6.591, 20.282], [2.687, 5.492, 13.133], [4.878, 8.667, 15.901], [9.751, 5.201, 20.866], [5.771, 6.362, 13.06], [1.666, 2.973, 19.959], [8.777, 3.423, 13.931], [5.834, 8.955, 14.282], [3.476, 2.024, 15.885], [0.418, 5.624, 16.62], [4.377, 5.479, 13.946], [3.918, 1.224, 13.475], [9.159, 1.515, 16.23], [3.887, 6.934, 15.002], [9.787, 7.718, 20.327], [6.702, 0.484, 12.916], [5.906, 9.663, 17.063], [1.964, 2.698, 13.703], [4.172, 6.05, 17.078], [9.866, 9.568, 16.488], [1.174, 0.789, 15.655], [2.73, 3.744, 20.296], [5.579, 2.008, 12.899], [9.6, 4.176, 16.923], [5.112, 2.724, 16.7], [3.285, 2.411, 13.815], [6.26, 2.278, 15.141]]}, "run_times": ["melt and quench of 2 cells with the learned potential PET-MAD, 64 runs (170 atoms): 2,229 to 7,857 s each on 4 vCPUs (AMD EPYC, Intel Xeon).", "r²SCAN relaxation, 128 runs (170 atoms): 117 to 1,176 s each on 16 vCPUs (AMD EPYC, Intel Xeon).", "HSE06 single point, 4 runs (170 atoms): 427 to 1,407 s each on 16 vCPUs (AMD EPYC, Intel Xeon)."]}